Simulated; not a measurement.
{"formula": "Li3P", "space_group": "P6_3/mmc", "property": "point defect", "of": {"defect": "Mg on Li's site", "site": ["Li", "4f", "1/3", "2/3", 0.5843]}, "method": {"name": "HSE06 supercell at one k-point, with the atoms held where r²SCAN left them after a search in PBEsol, and corrected for its size", "program": "VASP 6.6.1, with our DFT code for the band gap and the permittivities, and pydefect 0.10.1 for the correction"}, "notes": ["Charges from +1 to −1 were calculated, in a supercell of 64 atoms whose images lie 10.5 Å apart. There, at one mean-value k-point, away from Γ, VASP relaxed eleven defect structures with PBEsol, and then, with r²SCAN, the best at each charge that the defect held. A relaxation stops, often at its first step in the second functional, once it is predicted to gain under 4 meV more in the first or 8 meV in the second, and that gain is counted. One that runs out of steps may have up to 50 meV left. The size correction (after Kumagai and Oba) uses a static permittivity of 10.9 to 11.0 by axis. Of two sites it is on the one that is lowest at a charge of +1, by 0.16 eV in PBEsol. Its other charges were started only there, and on another site its levels may differ.", "Only the nearest neighbours are listed, so longer bonds may be left out.", "A shallow level's depth isn't the hybrid's own, since the model takes its mass and permittivity from the study in r²SCAN."], "caution": "Some of these results are doubtful; see the notes after them.", "structure": {"cell": {"a": 4.229, "c": 7.557}, "sites": [["Li", "2b", 0, 0, 0.25], ["Li", "4f", "1/3", "2/3", 0.5843], ["P", "2c", "1/3", "2/3", 0.25]], "relaxed_in": "r²SCAN", "starting_structure": "a measured one from the Crystallography Open Database"}, "values": {"host_band_gap_eV": 1.3, "stable_charges": [1, 0], "transition_levels": [{"charges": "+1/0", "above_valence_band_eV": 1.27, "below_conduction_band_eV": 0.04, "kind": "shallow donor"}]}, "ground_state": {"method": "r²SCAN", "program": "our DFT code", "energy_above_hull_meV_per_atom": 0, "magnetic_order": "none"}, "notes_on_the_results": {"notes": ["VASP then ran HSE06 on two of the defect's structures and on the perfect cell, with the atoms held. Those are the states that were stable in r²SCAN or might become so, and the hybrid hasn't tested any other charge. The valence-band top is the perfect cell's highest level, moved by r²SCAN's step from its k-point to the true top, and the gap of 1.3 eV is HSE06's by our DFT code.", "As the Fermi level rises through the gap, the defect's charge goes from +1 to 0. (+1/0) is shallow: no deeper state of its electron was found, and a hydrogen-like model with a calculated band mass of 0.32 free-electron masses binds it by roughly 0.036 eV. No negative state was found to be stable in the gap.", "Counting from the valence-band top, the study from r²SCAN's energies, in the same gap, has (+1/0) shallow, about 0.036 eV from the conduction-band bottom by a hydrogen-like model.", "At a charge of +1, it has 4 P at 2.53 to 2.68 Å and 7 Li at 2.61 to 2.88 Å, where Li had 7 Li at 2.50 to 2.75 Å and 4 P at 2.53 to 2.74 Å.", "In HSE06 some of the charge is in a band at a charge of 0, so that state is left out.", "At a charge of −1 the extra electrons spread widely from each of the search's usual starting structures that settled in PBEsol, whose conduction band lies too low. So four distorted starting structures were relaxed again at a k-point where that band lies 0.78 eV higher. None gave a settled structure with those electrons localised in the gap. A DX centre isn't ruled out.", "These further numbers aren't settled. A state at a charge of 0 isn't counted, since some of the charge is in a band. If it is counted, then by HSE06's own states, at +1 and 0, (+1/0) lies 0.24 eV inside the conduction band. The energy of so spread an electron depends on the cell. At its one k-point, the perfect crystal's lowest empty level lies 0.65 eV above the conduction-band bottom, and the electron gains up to 0.14 eV by exchange with itself.", "The remaining notes are on the crystal's structure and ground state.", "Learned potentials relaxed some other structures of this formula and put them higher, and DFT didn't calculate them, so one may still be lower.", "At its size, the gap in r²SCAN is typically 20 to 40% too narrow, by our tests, and can be under half the real one."], "on_the_method": {"known_error": "Twenty donors' levels were 0.13 eV from measured ones on average, but the eight deeper than 0.1 eV were 0.3 off and the worst 1.2."}}, "run_times": {"this_property": ["Our DFT code, r²SCAN single point (8 atoms, 108 k-points): 4 s on 4 vCPUs (Intel Xeon).", "Our DFT code, HSE06 single point with band energies (8 atoms, 196 k-points, bands at 2 k-points): 25 s on 16 vCPUs (Intel Xeon).", "Our DFT code, r²SCAN single point with band energies (8 atoms, 196 k-points, bands at 4 k-points): 6 s on 4 vCPUs (Intel Xeon).", "Our DFT code, r²SCAN DFPT Γ-point phonons, permittivity and Born charges with their ground state (8 atoms, 196 k-points, further k-points of its own for the field's response): 17 s on 16 vCPUs (Intel Xeon).", "pydefect, finite-size charge corrections, 11 runs: 2 to 3 s each on 4 vCPUs, summing to 28 s.", "Its runs, timed or not, include those on the perfect crystal, and the semilocal search for the defect's structures."]}}